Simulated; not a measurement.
{"material": "PtSn on GaN(000-1)", "family": "contacts to nitride semiconductors", "design": {"semiconductor": "GaN", "face": "(000-1)", "contact": "PtSn"}, "name": "PtSn on GaN(000-1)", "semiconductor": "GaN", "semiconductor_face": "(000-1)", "contact": "PtSn", "contact_structure": "relaxed from COD 1539840", "contact_space_group": "P6_3/mmc", "spin": "none, so any magnetic order is left out", "terminating_element": null, "segregated_element": null, "method": "Periodic cells of alternating semiconductor and contact, each with two interfaces and its own orientation of the contact, which takes the strain. The learned potential PET-MAD chose each cell's endings and arrangement. Our DFT code then relaxed all but the semiconductor's middle in r²SCAN (PAW, 480 eV). A barrier joins r²SCAN's Fermi level to the bulk's HSE06 band edges through the electrostatic potential in that middle, with spin–orbit coupling in the valence edge. It is the named face's, and the interface energy is the mean of that face's and the opposite one's. The interface energy is against the bulk semiconductor and the strained contact, whose strain energy is the learned potential's, at the chemical potentials given, which are in the middle of any range that is left free, and against the pure element for any added atoms. That with no reservoir has each cell at the potentials that favour it least, of those that the two crystals allow. A relaxation has settled once its forces are under 0.12 eV/Å and the next step promises under 0.03 eV, or once they are under 0.35 eV/Å and two steps have gained under 0.03 eV.", "check_against_measurements": {"summary": "This method failed its comparison with measurements on such contacts. Against published electron barriers of 13 contacts on GaN and AlN, it was 1.16 eV off (root mean square), though studies of n-type and p-type layers differ by more than that among themselves. Within one study, the difference between two contacts was 1.00 eV off, which is worse than the 0.42 eV of predicting none. AlGaN₂, BN, most compounds and interface energies are unchecked. That comparison came before the search was made to favour stoichiometric faces, and a rerun of most of its cases was still worse than predicting none. The calculated gaps of GaN and AlN are 3.15 and 5.61 eV, against a measured 3.43 (Liu et al., MRS Proceedings) and 6.02 (Physical Review B 82, 075208, 2010). So these values are this method's, and aren't known to be a real contact's.", "properties": {}}, "notes": ["on this polar face the barrier is rough, as the potential's slope in the semiconductor's middle is followed in a straight line to the face", "every interface is clean and at 0 K; the search lets the outer 3 to 4 Å of each crystal mix, which for a reactive metal can take up most or all of the contact, as that may be only 11 Å thick", "the search is short and can miss the lowest arrangement, and the barriers have no image lowering or band bending", "the k-mesh is shifted to leave out the zone's centre, so states at a band's very edge aren't sampled; a negative barrier means that the Fermi level lies in the band, and its size is rough", "VASP supplied the band edges' small steps from the k-mesh to the true extrema, and the spin–orbit shift", "in choosing the cells, any more or less N than a stoichiometric face has was priced at whichever end of the semiconductor's range of chemical potentials favours it least", "the search could add or remove outer atoms, so the element that meets the contact needn't be the one that usually ends this face"], "electron_barrier_eV": 1.98, "hole_barrier_eV": 1.17, "hse06_band_gap_eV": 3.15, "interface_energy_J_per_m2": 1.82, "interface_energy_with_no_reservoir_J_per_m2": 2.1, "values_are": "means over the cells", "cells_without_a_result": 0, "barrier_standard_error_eV": 0.29, "barrier_standard_error_is": "from these cells' scatter", "chemical_potentials_against_the_elements_eV": {"Ga": -0.65, "N": -0.65, "Pt": -0.67, "Sn": -0.67}, "cells": [{"contact_face": "(10-10)", "contact_strains_percent": [2.8, 0.8], "area_angstrom2": 70.4, "formula": "Ga73N72Pt24Sn21", "electron_barrier_eV": 2.27, "hole_barrier_eV": 0.88, "interface_energy_J_per_m2": 1.73, "rough_electron_barrier_at_the_opposite_face_eV": 1.04, "k_mesh": [6, 2, 1], "largest_force_eV_per_angstrom": 0.115, "relaxation_settled": true, "thickest_mixed_layer_angstrom": 0.0, "contact_atoms": 45, "contact_atoms_over_3.6_angstrom_from_the_semiconductors": 29, "structure_from_the_learned_potential": {"lattice_angstrom": [[4.783, 2.761, 0.0], [-6.377, 11.045, 0.0], [-0.18, -1.919, 37.142]], "species": ["Sn", "Sn", "Sn", "Sn", "Sn", "Sn", "Pt", "Pt", "Pt", "Pt", "Pt", "Pt", "Ga", "Ga", "Ga", "Ga", "Ga", "Ga", "Ga", "Ga", "N", "N", "N", "N", "N", "N", "N", "N", "Ga", "Ga", "Ga", "Ga", "Ga", "Ga", "Ga", "Ga", "N", "N", "N", "N", "N", "N", "N", "N", "Ga", "Ga", "Ga", "Ga", "Ga", "Ga", "Ga", "Ga", "N", "N", "N", "N", "N", "N", "N", "N", "Ga", "Ga", "Ga", "Ga", "Ga", "Ga", "Ga", "Ga", "N", "N", "N", "N", "N", "N", "N", "N", "Ga", "Ga", "Ga", "Ga", "Ga", "Ga", "Ga", "Ga", "N", "N", "N", "N", "N", "N", "N", "N", "Ga", "Ga", "Ga", "Ga", "Ga", "Ga", "Ga", "Ga", "N", "N", "N", "N", "N", "N", "N", "N", "Ga", "Ga", "Ga", "Ga", "Ga", "Ga", "Ga", "Ga", "N", "N", "N", "N", "N", "N", "N", "N", "Ga", "Ga", "Ga", "Ga", "Ga", "Ga", "Ga", "Ga", "N", "N", "N", "N", "N", "N", "N", "N", "Ga", "Ga", "Ga", "Ga", "Ga", "Ga", "Ga", "Ga", "N", "N", "N", "N", "N", "N", "N", "N", "Ga", "Sn", "Sn", "Sn", "Pt", "Pt", "Pt", "Pt", "Pt", "Pt", "Sn", "Sn", "Sn", "Sn", "Sn", "Sn", "Pt", "Pt", "Pt", "Pt", "Pt", "Pt", "Sn", "Sn", "Sn", "Sn", "Sn", "Sn", "Pt", "Pt", "Pt", "Pt", "Pt", "Pt"], "cartesian_positions_angstrom": [[-4.533, 7.78, -15.205], [-0.294, 0.434, -15.203], [2.36, 6.863, -15.211], [0.991, 3.706, -13.898], [-1.068, 7.274, -13.9], [-3.217, 11.016, -13.851], [3.253, 2.518, -12.906], [-0.958, 9.824, -12.91], [-3.326, 8.435, -12.913], [0.866, 1.169, -12.913], [-1.288, 4.772, -12.83], [1.194, 6.199, -12.852], [0.014, 10.999, -10.781], [4.752, 2.791, -10.778], [-1.629, 2.825, -10.791], [-3.144, 5.455, -10.796], [-1.621, 8.33, -10.734], [1.625, 2.709, -10.734], [-0.004, 5.516, -10.672], [-3.183, 11.046, -10.546], [-1.57, 11.975, -10.105], [3.17, 3.73, -10.083], [-1.612, 6.473, -10.089], [0.02, 3.645, -10.091], [0.037, 9.158, -10.086], [-3.212, 9.21, -10.011], [-4.787, 11.936, -10.011], [1.589, 6.437, -9.981], [3.18, 3.697, -8.111], [0.013, 9.184, -8.113], [-1.603, 6.445, -8.11], [-0.0, 3.668, -8.109], [-1.577, 11.971, -8.103], [1.595, 6.44, -8.049], [-3.191, 9.193, -8.052], [1.586, 0.918, -8.052], [-3.178, 11.048, -7.47], [-0.014, 5.511, -7.474], [1.597, 2.764, -7.468], [-1.587, 8.279, -7.468], [-0.006, 11.028, -7.47], [4.769, 2.759, -7.47], [-1.587, 2.758, -7.455], [-3.184, 5.525, -7.454], [-4.785, 8.278, -5.505], [-3.184, 11.046, -5.501], [-3.187, 5.525, -5.499], [-1.588, 8.28, -5.505], [-1.59, 2.76, -5.499], [-0.005, 5.518, -5.51], [-0.005, -0.002, -5.505], [1.595, 2.766, -5.505], [-1.593, 11.965, -4.876], [-4.784, 11.965, -4.882], [-0.001, 9.203, -4.873], [-3.188, 9.202, -4.882], [1.592, 6.44, -4.88], [-1.593, 6.442, -4.874], [3.188, 3.68, -4.873], [0.001, 3.681, -4.873], [-1.594, 11.965, -2.917], [-4.783, 11.965, -2.917], [0.0, 9.204, -2.917], [-3.188, 9.204, -2.917], [1.594, 6.443, -2.917], [-1.594, 6.443, -2.917], [3.188, 3.682, -2.917], [0.0, 3.682, -2.917], [-4.783, 8.284, -2.277], [-3.188, 11.045, -2.277], [-3.188, 5.522, -2.277], [-1.594, 8.284, -2.277], [-1.594, 2.761, -2.277], [0.0, 5.522, -2.277], [0.0, 0.0, -2.277], [1.594, 2.761, -2.277], [-4.783, 8.284, -0.32], [-3.188, 11.045, -0.32], [-3.188, 5.522, -0.32], [-1.594, 8.284, -0.32], [-1.594, 2.761, -0.32], [0.0, 5.522, -0.32], [0.0, 0.0, -0.32], [1.594, 2.761, -0.32], [-1.594, 11.965, 0.32], [-4.783, 11.965, 0.32], [0.0, 9.204, 0.32], [-3.188, 9.204, 0.32], [1.594, 6.443, 0.32], [-1.594, 6.443, 0.32], [3.188, 3.682, 0.32], [0.0, 3.682, 0.32], [-1.594, 11.965, 2.277], [-4.783, 11.965, 2.277], [0.0, 9.204, 2.277], [-3.188, 9.204, 2.277], [1.594, 6.443, 2.277], [-1.594, 6.443, 2.277], [3.188, 3.682, 2.277], [0.0, 3.682, 2.277], [-4.783, 8.284, 2.917], [-3.188, 11.045, 2.917], [-3.188, 5.522, 2.917], [-1.594, 8.284, 2.917], [-1.594, 2.761, 2.917], [0.0, 5.522, 2.917], [0.0, 0.0, 2.917], [1.594, 2.761, 2.917], [-4.78, 8.287, 4.858], [-3.198, 11.068, 4.859], [-3.176, 5.503, 4.87], [-1.581, 8.267, 4.859], [-1.595, 2.763, 4.908], [0.01, 5.512, 4.891], [-0.012, 0.024, 4.87], [1.589, 2.778, 4.891], [-1.595, 11.985, 5.458], [-4.797, 11.981, 5.509], [0.014, 9.196, 5.458], [-3.172, 9.216, 5.429], [1.59, 6.438, 5.555], [-1.59, 6.426, 5.51], [3.18, 3.683, 5.555], [-0.002, 3.682, 5.565], [-3.146, 9.232, 7.354], [-1.592, 12.01, 7.398], [0.036, 9.188, 7.398], [1.563, 0.944, 7.474], [-1.593, 6.409, 7.475], [-0.011, 3.678, 7.562], [1.58, 6.436, 7.554], [3.173, 3.678, 7.554], [-4.757, 8.302, 7.89], [-3.181, 11.071, 7.982], [-1.571, 8.281, 7.982], [-6.37, 11.035, 8.146], [-3.197, 5.538, 8.146], [-1.607, 2.757, 8.173], [1.577, 2.743, 8.208], [-0.027, 5.522, 8.208], [-4.64, 8.371, 9.773], [-1.592, 8.335, 9.906], [-3.148, 11.03, 9.905], [3.121, 5.489, 10.174], [-1.617, 13.765, 10.156], [1.542, 8.293, 10.156], [1.64, 2.734, 10.229], [-0.005, 5.582, 10.23], [-3.14, 9.238, 10.51], [-0.07, 9.341, 10.58], [-1.516, 11.845, 10.582], [3.22, 3.656, 10.748], [1.583, 6.49, 10.749], [-1.67, 6.573, 10.748], [-4.713, 11.842, 10.749], [-0.021, 3.674, 10.793], [-1.047, 10.447, 11.878], [-2.219, 7.177, 12.762], [-4.462, 11.059, 12.76], [-0.163, 3.59, 12.897], [-4.549, 8.416, 13.891], [-2.208, 9.771, 13.895], [-2.469, 4.698, 13.862], [-0.356, 1.038, 13.863], [2.083, 2.444, 13.95], [-0.03, 6.105, 13.951], [-2.036, 12.315, 14.96], [0.081, 8.649, 14.962], [2.216, 4.962, 14.959], [-1.301, 5.401, 16.224], [-3.381, 9.094, 16.295], [0.84, 1.694, 16.224], [-1.128, 7.932, 17.352], [-3.259, 11.624, 17.352], [0.985, 4.248, 17.312], [-3.532, 6.564, 17.359], [-5.649, 10.23, 17.358], [-1.402, 2.874, 17.337], [1.123, 6.775, 18.46], [-1.002, 10.468, 18.489], [3.24, 3.109, 18.461], [-2.334, 7.251, 19.742], [-4.456, 10.925, 19.742], [-0.197, 3.571, 19.713], [-2.2, 9.776, 20.877], [2.049, 2.414, 20.848], [-0.074, 6.092, 20.847], [-4.584, 8.403, 20.886], [-0.344, 1.048, 20.842], [-2.457, 4.708, 20.842]]}, "structure_relaxed_in_r2scan": {"lattice_angstrom": [[4.783, 2.761, 0.0], [-6.377, 11.045, 0.0], [-0.188, -1.925, 37.123]], "species": ["Sn", "Sn", "Sn", "Sn", "Sn", "Sn", "Pt", "Pt", "Pt", "Pt", "Pt", "Pt", "Ga", "Ga", "Ga", "Ga", "Ga", "Ga", "Ga", "Ga", "N", "N", "N", "N", "N", "N", "N", "N", "Ga", "Ga", "Ga", "Ga", "Ga", "Ga", "Ga", "Ga", "N", "N", "N", "N", "N", "N", "N", "N", "Ga", "Ga", "Ga", "Ga", "Ga", "Ga", "Ga", "Ga", "N", "N", "N", "N", "N", "N", "N", "N", "Ga", "Ga", "Ga", "Ga", "Ga", "Ga", "Ga", "Ga", "N", "N", "N", "N", "N", "N", "N", "N", "Ga", "Ga", "Ga", "Ga", "Ga", "Ga", "Ga", "Ga", "N", "N", "N", "N", "N", "N", "N", "N", "Ga", "Ga", "Ga", "Ga", "Ga", "Ga", "Ga", "Ga", "N", "N", "N", "N", "N", "N", "N", "N", "Ga", "Ga", "Ga", "Ga", "Ga", "Ga", "Ga", "Ga", "N", "N", "N", "N", "N", "N", "N", "N", "Ga", "Ga", "Ga", "Ga", "Ga", "Ga", "Ga", "Ga", "N", "N", "N", "N", "N", "N", "N", "N", "Ga", "Ga", "Ga", "Ga", "Ga", "Ga", "Ga", "Ga", "N", "N", "N", "N", "N", "N", "N", "N", "Ga", "Sn", "Sn", "Sn", "Pt", "Pt", "Pt", "Pt", "Pt", "Pt", "Sn", "Sn", "Sn", "Sn", "Sn", "Sn", "Pt", "Pt", "Pt", "Pt", "Pt", "Pt", "Sn", "Sn", "Sn", "Sn", "Sn", "Sn", "Pt", "Pt", "Pt", "Pt", "Pt", "Pt"], "cartesian_positions_angstrom": [[-4.528, 7.777, -15.183], [-0.295, 0.444, -15.181], [2.35, 6.859, -15.218], [0.978, 3.733, -13.874], [-1.052, 7.25, -13.876], [-3.194, 11.029, -13.765], [3.237, 2.556, -12.908], [-0.938, 9.792, -12.909], [-3.299, 8.418, -12.911], [0.868, 1.2, -12.911], [-1.301, 4.764, -12.837], [1.207, 6.21, -12.846], [0.016, 10.998, -10.799], [4.752, 2.794, -10.799], [-1.631, 2.824, -10.802], [-3.149, 5.455, -10.804], [-1.617, 8.324, -10.737], [1.62, 2.716, -10.738], [-0.006, 5.516, -10.686], [-3.179, 11.049, -10.588], [-1.563, 11.98, -10.113], [3.171, 3.733, -10.085], [-1.611, 6.472, -10.086], [0.019, 3.648, -10.086], [0.039, 9.159, -10.085], [-3.208, 9.213, -10.022], [-4.783, 11.94, -10.021], [1.586, 6.436, -9.98], [3.18, 3.696, -8.119], [0.01, 9.186, -8.119], [-1.605, 6.444, -8.116], [-0.003, 3.669, -8.116], [-1.577, 11.973, -8.121], [1.59, 6.438, -8.055], [-3.193, 9.193, -8.069], [1.584, 0.919, -8.068], [-3.178, 11.049, -7.474], [-0.017, 5.51, -7.468], [1.595, 2.764, -7.468], [-1.589, 8.28, -7.468], [-0.007, 11.031, -7.472], [4.769, 2.758, -7.472], [-1.589, 2.758, -7.453], [-3.187, 5.525, -7.453], [-4.787, 8.278, -5.509], [-3.185, 11.046, -5.508], [-3.188, 5.525, -5.5], [-1.591, 8.28, -5.508], [-1.591, 2.758, -5.5], [-0.007, 5.517, -5.508], [-0.006, -0.003, -5.508], [1.594, 2.764, -5.507], [-1.593, 11.965, -4.877], [-4.784, 11.964, -4.883], [-0.001, 9.204, -4.874], [-3.19, 9.202, -4.883], [1.592, 6.44, -4.879], [-1.594, 6.443, -4.873], [3.188, 3.679, -4.874], [0.001, 3.68, -4.873], [-1.594, 11.965, -2.917], [-4.783, 11.965, -2.917], [0.0, 9.204, -2.917], [-3.188, 9.204, -2.917], [1.594, 6.443, -2.917], [-1.594, 6.443, -2.917], [3.188, 3.682, -2.917], [0.0, 3.682, -2.917], [-4.783, 8.284, -2.277], [-3.188, 11.045, -2.277], [-3.188, 5.522, -2.277], [-1.594, 8.284, -2.277], [-1.594, 2.761, -2.277], [0.0, 5.522, -2.277], [0.0, 0.0, -2.277], [1.594, 2.761, -2.277], [-4.783, 8.284, -0.32], [-3.188, 11.045, -0.32], [-3.188, 5.522, -0.32], [-1.594, 8.284, -0.32], [-1.594, 2.761, -0.32], [0.0, 5.522, -0.32], [0.0, 0.0, -0.32], [1.594, 2.761, -0.32], [-1.594, 11.965, 0.32], [-4.783, 11.965, 0.32], [0.0, 9.204, 0.32], [-3.188, 9.204, 0.32], [1.594, 6.443, 0.32], [-1.594, 6.443, 0.32], [3.188, 3.682, 0.32], [0.0, 3.682, 0.32], [-1.594, 11.965, 2.277], [-4.783, 11.965, 2.277], [0.0, 9.204, 2.277], [-3.188, 9.204, 2.277], [1.594, 6.443, 2.277], [-1.594, 6.443, 2.277], [3.188, 3.682, 2.277], [0.0, 3.682, 2.277], [-4.783, 8.284, 2.917], [-3.188, 11.045, 2.917], [-3.188, 5.522, 2.917], [-1.594, 8.284, 2.917], [-1.594, 2.761, 2.917], [0.0, 5.522, 2.917], [0.0, 0.0, 2.917], [1.594, 2.761, 2.917], [-4.779, 8.287, 4.859], [-3.196, 11.068, 4.861], [-3.176, 5.502, 4.873], [-1.579, 8.268, 4.861], [-1.596, 2.762, 4.913], [0.009, 5.512, 4.894], [-0.012, 0.023, 4.873], [1.588, 2.777, 4.894], [-1.591, 11.985, 5.459], [-4.795, 11.98, 5.508], [0.017, 9.199, 5.46], [-3.17, 9.216, 5.428], [1.59, 6.438, 5.557], [-1.589, 6.428, 5.508], [3.181, 3.682, 5.557], [-0.001, 3.683, 5.565], [-3.144, 9.232, 7.351], [-1.586, 12.009, 7.399], [0.04, 9.194, 7.399], [1.566, 0.945, 7.471], [-1.589, 6.41, 7.472], [-0.009, 3.679, 7.561], [1.583, 6.438, 7.553], [3.177, 3.678, 7.553], [-4.749, 8.306, 7.903], [-3.178, 11.071, 7.979], [-1.568, 8.284, 7.979], [-6.366, 11.035, 8.146], [-3.194, 5.541, 8.146], [-1.604, 2.758, 8.174], [1.58, 2.744, 8.212], [-0.024, 5.522, 8.212], [-4.623, 8.379, 9.789], [-1.578, 8.332, 9.899], [-3.14, 11.04, 9.899], [3.118, 5.485, 10.178], [-1.616, 13.765, 10.152], [1.545, 8.29, 10.152], [1.642, 2.731, 10.229], [-0.005, 5.584, 10.229], [-3.114, 9.25, 10.527], [-0.06, 9.345, 10.59], [-1.505, 11.848, 10.591], [3.22, 3.654, 10.752], [1.584, 6.489, 10.752], [-1.669, 6.574, 10.753], [-4.71, 11.84, 10.753], [-0.018, 3.674, 10.809], [-1.093, 10.417, 11.86], [-2.219, 7.163, 12.756], [-4.473, 11.066, 12.755], [-0.152, 3.595, 12.897], [-4.559, 8.413, 13.86], [-2.233, 9.757, 13.886], [-2.472, 4.69, 13.848], [-0.363, 1.038, 13.848], [2.08, 2.439, 13.946], [-0.037, 6.104, 13.946], [-2.037, 12.305, 14.947], [0.072, 8.652, 14.948], [2.214, 4.961, 14.939], [-1.314, 5.399, 16.2], [-3.396, 9.087, 16.297], [0.828, 1.688, 16.2], [-1.132, 7.927, 17.34], [-3.267, 11.625, 17.341], [0.976, 4.246, 17.27], [-3.543, 6.563, 17.347], [-5.656, 10.222, 17.347], [-1.402, 2.875, 17.301], [1.121, 6.766, 18.464], [-1.009, 10.464, 18.519], [3.23, 3.114, 18.466], [-2.35, 7.254, 19.716], [-4.463, 10.913, 19.716], [-0.201, 3.571, 19.669], [-2.208, 9.774, 20.924], [2.038, 2.41, 20.856], [-0.085, 6.089, 20.855], [-4.585, 8.403, 20.947], [-0.36, 1.055, 20.854], [-2.46, 4.691, 20.853]]}}, {"contact_face": "(0001)", "contact_strains_percent": [1.9, 1.9], "area_angstrom2": 61.6, "formula": "Ga63N63Pt21Sn24", "electron_barrier_eV": 1.69, "hole_barrier_eV": 1.46, "interface_energy_J_per_m2": 1.9, "rough_electron_barrier_at_the_opposite_face_eV": 0.56, "k_mesh": [4, 4, 1], "largest_force_eV_per_angstrom": 0.115, "relaxation_settled": true, "thickest_mixed_layer_angstrom": 0.0, "contact_atoms": 45, "contact_atoms_over_3.6_angstrom_from_the_semiconductors": 32, "structure_from_the_learned_potential": {"lattice_angstrom": [[6.377, 5.523, 0.0], [-7.971, 2.761, 0.0], [2.64, 1.819, 39.363]], "species": ["Sn", "Sn", "Sn", "Sn", "Pt", "Pt", "Pt", "Pt", "Sn", "Sn", "Sn", "Sn", "Ga", "Ga", "Ga", "Ga", "Ga", "Ga", "N", "N", "N", "N", "N", "N", "N", "Ga", "Ga", "Ga", "Ga", "Ga", "Ga", "Ga", "Ga", "N", "N", "N", "N", "N", "N", "N", "Ga", "Ga", "Ga", "Ga", "Ga", "Ga", "Ga", "N", "N", "N", "N", "N", "N", "N", "Ga", "Ga", "Ga", "Ga", "Ga", "Ga", "Ga", "N", "N", "N", "N", "N", "N", "N", "Ga", "Ga", "Ga", "Ga", "Ga", "Ga", "Ga", "N", "N", "N", "N", "N", "N", "N", "Ga", "Ga", "Ga", "Ga", "Ga", "Ga", "Ga", "N", "N", "N", "N", "N", "N", "N", "Ga", "Ga", "Ga", "Ga", "Ga", "Ga", "Ga", "N", "N", "N", "N", "N", "N", "N", "Ga", "Ga", "Ga", "Ga", "Ga", "Ga", "Ga", "N", "N", "N", "N", "N", "N", "N", "Ga", "Ga", "Ga", "Ga", "Ga", "Ga", "Ga", "N", "N", "N", "N", "N", "N", "N", "Sn", "Sn", "Sn", "Pt", "Sn", "Pt", "Pt", "Pt", "Pt", "Sn", "Sn", "Sn", "Sn", "Pt", "Pt", "Pt", "Pt", "Sn", "Sn", "Sn", "Sn", "Pt", "Pt", "Pt", "Pt", "Sn", "Sn", "Sn", "Sn", "Pt", "Pt", "Pt", "Pt"], "cartesian_positions_angstrom": [[-0.294, 1.368, -15.722], [2.958, 4.119, -15.612], [-1.065, 5.6, -15.668], [-4.138, 2.848, -15.594], [0.488, 3.664, -14.492], [-0.133, 7.942, -14.419], [3.509, 6.349, -14.11], [-3.335, 5.22, -13.907], [-1.77, 3.137, -13.221], [2.066, 1.953, -13.192], [1.021, 5.891, -13.142], [5.523, 4.885, -13.141], [0.027, 5.511, -10.697], [-1.58, 2.779, -10.663], [1.604, 2.739, -10.696], [-3.195, 5.5, -10.959], [-1.647, 8.235, -10.662], [3.212, 5.57, -10.772], [3.221, 3.712, -10.174], [-1.615, 0.938, -10.034], [-1.609, 6.37, -10.091], [0.036, 3.677, -10.044], [-3.212, 3.724, -10.072], [-6.428, 3.643, -10.015], [1.635, 6.437, -10.009], [-4.8, 2.761, -10.348], [0.014, 3.68, -8.078], [-1.602, 6.419, -8.116], [3.21, 3.682, -8.156], [-1.61, 0.92, -8.074], [-3.173, 3.71, -8.071], [-6.409, 3.676, -8.028], [1.608, 6.415, -8.029], [-4.777, 2.761, -7.485], [3.195, 5.496, -7.461], [6.355, 5.5, -7.469], [-3.195, 5.532, -7.472], [-1.592, 2.765, -7.472], [1.616, 2.766, -7.485], [-0.005, 5.52, -7.466], [-4.777, 2.763, -5.496], [-3.19, 5.527, -5.502], [-1.59, 2.762, -5.498], [-0.004, 5.521, -5.496], [-0.006, -0.008, -5.497], [1.604, 2.766, -5.505], [3.193, 5.512, -5.494], [-6.378, 3.681, -4.892], [3.19, 3.678, -4.875], [-3.185, 3.684, -4.885], [-1.596, 6.439, -4.878], [-1.595, 0.921, -4.882], [0.005, 3.679, -4.884], [1.596, 6.441, -4.886], [-6.377, 3.682, -2.917], [3.188, 3.682, -2.917], [-3.188, 3.682, -2.917], [-1.594, 6.443, -2.917], [-1.594, 0.92, -2.917], [0.0, 3.682, -2.917], [1.594, 6.443, -2.917], [-4.783, 2.761, -2.277], [-3.188, 5.522, -2.277], [-1.594, 2.761, -2.277], [0.0, 5.522, -2.277], [0.0, 0.0, -2.277], [1.594, 2.761, -2.277], [3.188, 5.522, -2.277], [-4.783, 2.761, -0.32], [-3.188, 5.522, -0.32], [-1.594, 2.761, -0.32], [0.0, 5.522, -0.32], [0.0, 0.0, -0.32], [1.594, 2.761, -0.32], [3.188, 5.522, -0.32], [-6.377, 3.682, 0.32], [3.188, 3.682, 0.32], [-3.188, 3.682, 0.32], [-1.594, 6.443, 0.32], [-1.594, 0.92, 0.32], [0.0, 3.682, 0.32], [1.594, 6.443, 0.32], [-6.377, 3.682, 2.277], [3.188, 3.682, 2.277], [-3.188, 3.682, 2.277], [-1.594, 6.443, 2.277], [-1.594, 0.92, 2.277], [0.0, 3.682, 2.277], [1.594, 6.443, 2.277], [-4.783, 2.761, 2.917], [-3.188, 5.522, 2.917], [-1.594, 2.761, 2.917], [0.0, 5.522, 2.917], [0.0, 0.0, 2.917], [1.594, 2.761, 2.917], [3.188, 5.522, 2.917], [-4.783, 2.768, 4.87], [-3.192, 5.528, 4.87], [-1.594, 2.758, 4.871], [0.006, 5.528, 4.87], [0.004, 0.002, 4.869], [1.593, 2.762, 4.869], [3.189, 5.525, 4.867], [-6.377, 3.684, 5.52], [3.18, 3.688, 5.512], [-3.188, 3.685, 5.498], [-1.594, 6.444, 5.497], [-1.593, 0.912, 5.512], [-0.001, 3.684, 5.497], [1.603, 6.451, 5.511], [1.616, 6.466, 7.467], [-6.377, 3.686, 7.482], [-1.595, 6.444, 7.446], [3.162, 3.695, 7.468], [-1.588, 0.896, 7.468], [-3.185, 3.687, 7.448], [-0.002, 3.688, 7.447], [-4.768, 2.783, 8.113], [-1.591, 2.742, 8.056], [0.018, 5.54, 8.054], [1.571, 2.77, 8.115], [-3.209, 5.536, 8.056], [-1.586, 8.264, 8.116], [3.188, 5.527, 8.15], [-4.722, 2.857, 10.079], [1.487, 2.774, 10.082], [0.017, 5.559, 9.995], [-3.221, 5.525, 9.999], [-1.577, 2.74, 9.999], [-1.544, 8.194, 10.083], [3.19, 5.528, 10.13], [-3.076, 3.726, 10.678], [-0.092, 3.768, 10.68], [-6.375, 3.687, 10.67], [3.131, 3.661, 10.704], [1.601, 6.512, 10.702], [-1.615, 6.329, 10.682], [-1.542, 0.89, 10.705], [-1.577, 4.616, 12.397], [-4.852, 1.495, 12.804], [2.74, 3.338, 12.807], [-6.371, 3.685, 12.876], [-1.057, 0.72, 12.805], [-0.171, 2.928, 14.09], [-3.738, 4.239, 14.07], [3.199, 5.532, 14.182], [-0.819, 6.663, 14.099], [-2.384, 2.333, 15.543], [-3.158, 6.446, 15.544], [-6.38, 3.683, 15.52], [0.792, 5.052, 15.559], [3.196, 5.53, 16.898], [-0.798, 6.926, 16.901], [0.018, 2.754, 16.893], [-4.006, 4.136, 16.849], [-0.784, 0.474, 18.257], [-4.787, 1.847, 18.24], [2.4, 3.22, 18.236], [-1.584, 4.608, 18.258], [3.193, 5.528, 19.57], [-0.788, 6.909, 19.655], [0.013, 2.769, 19.643], [-3.979, 4.144, 19.57], [-3.163, 6.452, 20.973], [0.785, 5.063, 20.996], [-6.384, 3.683, 20.991], [-2.379, 2.308, 20.966], [3.192, 5.527, 22.228], [-0.778, 6.922, 22.453], [-0.018, 2.745, 22.413], [-3.987, 4.146, 22.255]]}, "structure_relaxed_in_r2scan": {"lattice_angstrom": [[6.377, 5.523, 0.0], [-7.971, 2.761, 0.0], [2.635, 1.751, 39.474]], "species": ["Sn", "Sn", "Sn", "Sn", "Pt", "Pt", "Pt", "Pt", "Sn", "Sn", "Sn", "Sn", "Ga", "Ga", "Ga", "Ga", "Ga", "Ga", "N", "N", "N", "N", "N", "N", "N", "Ga", "Ga", "Ga", "Ga", "Ga", "Ga", "Ga", "Ga", "N", "N", "N", "N", "N", "N", "N", "Ga", "Ga", "Ga", "Ga", "Ga", "Ga", "Ga", "N", "N", "N", "N", "N", "N", "N", "Ga", "Ga", "Ga", "Ga", "Ga", "Ga", "Ga", "N", "N", "N", "N", "N", "N", "N", "Ga", "Ga", "Ga", "Ga", "Ga", "Ga", "Ga", "N", "N", "N", "N", "N", "N", "N", "Ga", "Ga", "Ga", "Ga", "Ga", "Ga", "Ga", "N", "N", "N", "N", "N", "N", "N", "Ga", "Ga", "Ga", "Ga", "Ga", "Ga", "Ga", "N", "N", "N", "N", "N", "N", "N", "Ga", "Ga", "Ga", "Ga", "Ga", "Ga", "Ga", "N", "N", "N", "N", "N", "N", "N", "Ga", "Ga", "Ga", "Ga", "Ga", "Ga", "Ga", "N", "N", "N", "N", "N", "N", "N", "Sn", "Sn", "Sn", "Pt", "Sn", "Pt", "Pt", "Pt", "Pt", "Sn", "Sn", "Sn", "Sn", "Pt", "Pt", "Pt", "Pt", "Sn", "Sn", "Sn", "Sn", "Pt", "Pt", "Pt", "Pt", "Sn", "Sn", "Sn", "Sn", "Pt", "Pt", "Pt", "Pt"], "cartesian_positions_angstrom": [[-0.275, 1.434, -15.844], [2.997, 4.173, -15.749], [-1.074, 5.655, -15.745], [-4.137, 2.927, -15.711], [0.539, 3.733, -14.603], [-0.134, 7.964, -14.476], [3.553, 6.451, -14.331], [-3.283, 5.269, -13.809], [-1.715, 3.159, -13.282], [2.068, 2.01, -13.254], [1.124, 5.93, -13.185], [5.498, 4.98, -13.196], [0.045, 5.508, -10.752], [-1.57, 2.77, -10.717], [1.596, 2.707, -10.754], [-3.19, 5.497, -10.988], [-1.668, 8.23, -10.721], [3.185, 5.543, -10.628], [3.216, 3.673, -10.15], [-1.621, 0.941, -10.019], [-1.601, 6.362, -10.113], [0.043, 3.672, -10.059], [-3.205, 3.714, -10.09], [-6.445, 3.622, -10.019], [1.611, 6.444, -9.968], [-4.806, 2.764, -10.377], [0.016, 3.679, -8.11], [-1.602, 6.413, -8.147], [3.205, 3.663, -8.148], [-1.608, 0.921, -8.071], [-3.173, 3.704, -8.097], [-6.416, 3.667, -8.052], [1.594, 6.422, -8.012], [-4.778, 2.768, -7.468], [3.191, 5.491, -7.454], [6.353, 5.491, -7.464], [-3.19, 5.524, -7.472], [-1.591, 2.768, -7.469], [1.608, 2.756, -7.478], [-0.014, 5.513, -7.457], [-4.78, 2.764, -5.497], [-3.19, 5.522, -5.51], [-1.593, 2.762, -5.505], [-0.01, 5.517, -5.499], [-0.007, -0.014, -5.502], [1.598, 2.761, -5.51], [3.19, 5.508, -5.495], [-6.382, 3.678, -4.884], [3.189, 3.673, -4.873], [-3.186, 3.682, -4.878], [-1.599, 6.436, -4.872], [-1.596, 0.919, -4.88], [0.003, 3.677, -4.878], [1.593, 6.44, -4.883], [-6.377, 3.682, -2.917], [3.188, 3.682, -2.917], [-3.188, 3.682, -2.917], [-1.594, 6.443, -2.917], [-1.594, 0.92, -2.917], [0.0, 3.682, -2.917], [1.594, 6.443, -2.917], [-4.783, 2.761, -2.277], [-3.188, 5.522, -2.277], [-1.594, 2.761, -2.277], [0.0, 5.522, -2.277], [0.0, 0.0, -2.277], [1.594, 2.761, -2.277], [3.188, 5.522, -2.277], [-4.783, 2.761, -0.32], [-3.188, 5.522, -0.32], [-1.594, 2.761, -0.32], [0.0, 5.522, -0.32], [0.0, 0.0, -0.32], [1.594, 2.761, -0.32], [3.188, 5.522, -0.32], [-6.377, 3.682, 0.32], [3.188, 3.682, 0.32], [-3.188, 3.682, 0.32], [-1.594, 6.443, 0.32], [-1.594, 0.92, 0.32], [0.0, 3.682, 0.32], [1.594, 6.443, 0.32], [-6.377, 3.682, 2.277], [3.188, 3.682, 2.277], [-3.188, 3.682, 2.277], [-1.594, 6.443, 2.277], [-1.594, 0.92, 2.277], [0.0, 3.682, 2.277], [1.594, 6.443, 2.277], [-4.783, 2.761, 2.917], [-3.188, 5.522, 2.917], [-1.594, 2.761, 2.917], [0.0, 5.522, 2.917], [0.0, 0.0, 2.917], [1.594, 2.761, 2.917], [3.188, 5.522, 2.917], [-4.783, 2.766, 4.873], [-3.193, 5.528, 4.873], [-1.594, 2.758, 4.873], [0.006, 5.527, 4.873], [0.003, 0.002, 4.873], [1.593, 2.762, 4.873], [3.189, 5.525, 4.87], [-6.376, 3.685, 5.519], [3.18, 3.689, 5.51], [-3.186, 3.685, 5.494], [-1.593, 6.444, 5.493], [-1.593, 0.914, 5.511], [-0.001, 3.685, 5.494], [1.604, 6.451, 5.509], [1.618, 6.466, 7.468], [-6.376, 3.687, 7.485], [-1.594, 6.445, 7.444], [3.163, 3.697, 7.469], [-1.589, 0.898, 7.47], [-3.183, 3.686, 7.445], [-0.002, 3.69, 7.446], [-4.764, 2.784, 8.108], [-1.589, 2.745, 8.056], [0.019, 5.542, 8.052], [1.571, 2.774, 8.109], [-3.208, 5.535, 8.05], [-1.588, 8.264, 8.11], [3.189, 5.528, 8.153], [-4.724, 2.864, 10.077], [1.485, 2.771, 10.079], [0.02, 5.563, 9.994], [-3.22, 5.524, 9.992], [-1.572, 2.742, 10.0], [-1.54, 8.193, 10.08], [3.19, 5.531, 10.135], [-3.074, 3.728, 10.685], [-0.087, 3.772, 10.684], [-6.376, 3.69, 10.646], [3.133, 3.659, 10.699], [1.601, 6.519, 10.706], [-1.616, 6.329, 10.681], [-1.537, 0.89, 10.704], [-1.579, 4.633, 12.387], [-4.874, 1.478, 12.797], [2.802, 3.324, 12.789], [-6.383, 3.695, 12.878], [-1.076, 0.756, 12.795], [-0.208, 2.907, 14.113], [-3.783, 4.223, 14.106], [3.186, 5.521, 14.172], [-0.801, 6.686, 14.128], [-2.396, 2.331, 15.557], [-3.152, 6.438, 15.546], [-6.381, 3.676, 15.519], [0.789, 5.046, 15.567], [3.221, 5.53, 16.881], [-0.787, 6.929, 16.923], [0.025, 2.761, 16.893], [-3.984, 4.134, 16.882], [-0.793, 0.476, 18.255], [-4.769, 1.84, 18.234], [2.399, 3.22, 18.242], [-1.587, 4.604, 18.254], [3.177, 5.51, 19.564], [-0.78, 6.911, 19.645], [-0.01, 2.77, 19.624], [-3.981, 4.146, 19.593], [-3.163, 6.451, 20.989], [0.774, 5.068, 21.007], [-6.381, 3.675, 21.01], [-2.39, 2.307, 20.996], [3.185, 5.521, 22.216], [-0.776, 6.916, 22.43], [-0.004, 2.755, 22.346], [-3.972, 4.158, 22.279]]}}], "notes_on_the_results": {"notes": ["the search could add or remove atoms at the chemical potentials given, as if from a reservoir, and the interface energy includes what that gained; had the two crystals been their only source, with pure elements left over, the same cells would give 2.10 J/m², or less if those elements reacted in turn"]}, "run_times": ["structure search with the learned potential PET-MAD, 2 runs (171 to 190 atoms): 534 to 596 s each on 16 vCPUs (Intel Xeon).", "r²SCAN relaxation in our DFT code, 2 runs (171 to 190 atoms): 212 to 243 s each on 16 vCPUs (AMD EPYC, Intel Xeon).", "r²SCAN single point in our DFT code (190 atoms): 3,950 s on 16 vCPUs (Intel Xeon).", "r²SCAN single point in our DFT code (171 atoms): 352 s on 16 vCPUs (Intel Xeon)."]}